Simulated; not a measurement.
{"formula": "CaZnOS", "space_group": "P6_3mc", "property": "point defect", "of": {"defect": "S on O's site"}, "method": {"name": "r²SCAN supercell at one k-point, searched from several starting structures in PBEsol, relaxed in VASP, given its energies by single points in our DFT code, corrected for its size, and set against HSE06's band edges", "program": "VASP 6.6.1 for the supercells' structures, with our DFT code for their energies, our DFT code for the band edges and the permittivity, and pydefect 0.10.1 for the correction", "known_error": "This sort of defect wasn't checked systematically, but donors' levels deeper than 0.1 eV were 0.4 eV from measured ones on average, and anion vacancies' 0.6 eV, and localised holes were up to 0.8 eV too deep; formation energies were 0.5 eV off for Schottky and Frenkel pairs, nearly all in halides, and a like calculation of neutral oxygen vacancies was 0.8 eV off. All those tests but the oxygen vacancies' had VASP's energies for the supercells, and not our DFT code's. The cells weren't relaxed again in our DFT code, which would usually change the energies only slightly. A capture's relaxation and emission peak are more sensitive to that."}, "notes": ["O₂ is taken as no richer than at 1000 K and 1 bar, and all else is at 0 K.", "An electron that might trap itself beside it wasn't sought. Only the nearest neighbours are listed, so longer bonds may be left out. HSE06 often makes so wide a gap too narrow, by a few tenths of an eV or, in the widest, by over 2 eV, so levels may lie further from one edge or both than is given, and one just inside the true gap may be missed. The edges' error also passes into the formation energies of charged states, and of those with a shallow or localised carrier.", "The remaining notes are on the crystal's structure and ground state.", "The gap in r²SCAN is typically 20 to 30% too narrow, by our tests."], "values": {"host_band_gap_eV": 4.04, "stable_charges": [1, 0], "transition_levels": [{"charges": "+1/0", "above_valence_band_eV": 0.29, "below_conduction_band_eV": 3.75, "kind": "hole localised at the defect"}], "formation_energy_with_fermi_level_at_valence_band_top_eV": {"+2": null, "+1": 0.72, "0": 1.02}, "formation_energy_with_fermi_level_in_mid_gap_eV": 1.02, "growth_for_these_energies": {"favours_the_defect": "most", "chemical_potentials_from_elements_at_0_K_eV": {"S": -0.84, "O": -2.36}, "in_equilibrium_with": ["the phases into which the crystal would decompose, in its place", "solid CaO from the Materials Project", "solid CaS from the Materials Project"]}, "opposite_growth": {"chemical_potentials_from_elements_at_0_K_eV": {"S": -1.0, "O": -2.31}, "in_equilibrium_with": ["the phases into which the crystal would decompose, in its place", "solid ZnS from the Materials Project", "solid ZnO from the Materials Project"], "adds_to_formation_energy_eV": 0.21}, "unpaired_electrons": {"+1": 1, "0": 0}, "capture_of_a_carrier": {"charge_before": 1, "captures": "electron", "zero_phonon_line_eV": 3.75, "relaxation_energy_eV": 0.74, "mean_phonon_energy_meV": 32, "huang_rhys_factor": 23.3, "classical_barrier_to_nonradiative_capture_eV": 3.05, "emission_peak_if_radiative_eV": 3.01, "emission_width_at_300_K_eV": 0.49}}, "structure": {"cell": {"a": 3.75, "c": 11.333}, "sites": [["Ca", "2b", "1/3", "2/3", 0], ["Zn", "2a", 0, 0, 0.229], ["O", "2a", 0, 0, 0.0616], ["S", "2b", "1/3", "2/3", 0.3107]], "relaxed_in": "r²SCAN", "starting_structure": "a calculated one from the Materials Project"}, "ground_state": {"method": "r²SCAN", "program": "our DFT code", "energy_above_hull_meV_per_atom": 5, "magnetic_order": "none"}, "notes_on_the_results": {"notes": ["Charges from +2 to −2 were calculated, in a supercell of 56 atoms whose images lie 9.9 Å apart. There, at one mean-value k-point, away from Γ, VASP relaxed 17 defect structures with PBEsol, and then, with r²SCAN, the best at each charge that the defect held. A relaxation stops, often at its first step in the second functional, once it is predicted to gain under 4 meV more in the first or 8 meV in the second, and that gain is counted. One that runs out of steps may have up to 50 meV left. The size correction (after Kumagai and Oba) uses a static permittivity of 10.3.", "Aligned by the mean electrostatic potential, HSE06's valence-band top lies 0.49 eV below r²SCAN's, and its conduction-band bottom 0.15 eV above r²SCAN's, whose gap is 3.40 eV with the supercell's settings. Unless it is said below, a deep level stays put while those edges move, so its depth changes by that edge's shift.", "The formation energies and levels are from single points in our DFT code with r²SCAN, at the same k-point, on the structures that VASP relaxed: the perfect cell's and the defect's at charges of +2 and 0, and also as the trapped hole distorts it. The elements' energies are our DFT code's too, as the chemical potentials are. The structures, the spins, the orbitals that decide which states count and the relaxation that follows a capture are VASP's. So are r²SCAN's own gap and band edges above.", "At the level (+1/0) the hole is localised on a pair of S that were 3.66 Å apart. Its energy is taken from the orbital that it empties, in the distorted cell with that orbital filled, since r²SCAN would spread it out, and moves with the valence-band top from r²SCAN to HSE06.", "At a charge of 0, it has 1 Zn at 2.19 Å and 3 Ca at 2.61 Å, where O had 1 Zn at 1.90 Å and 3 Ca at 2.28 Å. At a charge of +1 the defect has the localised hole. It is shared by two S, which close from 3.66 to 3.20 Å and hold 42% and 30% of its orbital.", "At a charge of +2 it or the atoms near it can rearrange, but the best such structure that was found didn't come out stable: it has 1 O at 1.71 Å, where O had 1 Zn at 1.90 Å and 3 Ca at 2.28 Å (of which 3 Ca are now 2.55 to 3.31 Å away and 1 Zn is now 2.27 Å away), and lies 0.9 Å off the site, and one O atom has moved 1.3 Å towards the defect's site.", "These energies put the crystal 5 meV per atom above its competing phases of other formulas, which is within the functional's error, so it is taken as level with them, which narrows the chemical potentials' range or fixes them.", "At a charge of +1 the defect can capture an electron from the conduction-band bottom, which frees 3.75 eV. The atoms then move, by 3.5 amu^½ Å in mass-weighted distance, and give 0.74 eV to phonons, so the emission peaks at 3.01 eV. Of that relaxation, 0.22 eV is the correction for the cell's size, mostly for the ions' polarisation beyond it. The motion and its forces are only those within the cell. By the forces that set off that motion, the phonons' mean energy is 32 meV, and so the Huang–Rhys factor is 23. That makes the band 0.36 eV wide at half its height in the cold, and 0.49 eV at 300 K. The two states' parabolas cross 3.1 eV up, which is the classical barrier to capture without light. Any error in HSE06's gap passes into these energies. Stiff modes rule the phonons' mean energy, so the Huang–Rhys factor is a lower bound. In our tests in GaN, this method's emission peaks were 0.15 to 0.9 eV too low.", "With two or more holes, this defect may have a lower structure than the search found, since the atoms around it can then bond or move in more ways than were tried. So the values that this is likeliest to change aren't given, and the others are for the structures that were found."]}, "run_times": {"this_property": ["Our DFT code, r²SCAN single point (8 atoms, 72 k-points): 8 s on 4 vCPUs (Intel Xeon Platinum 8223CL).", "Our DFT code, HSE06 single point (8 atoms, 50 k-points): 16 s on 16 vCPUs (Intel Xeon).", "Our DFT code, r²SCAN single point with band energies (8 atoms, 192 k-points, bands at 4 k-points): 11 s on 4 vCPUs (Intel Xeon).", "Our DFT code, r²SCAN DFPT Γ-point phonons, permittivity and Born charges with their ground state (8 atoms, 72 k-points, further k-points of its own for the field's response): 42 s on 4 vCPUs (AMD EPYC).", "pydefect, finite-size charge corrections, 18 runs: 2 to 6 s each on 4 vCPUs, summing to 53 s.", "Our DFT code, r²SCAN single point, 4 runs (56 atoms, 1 k-point): from 16 s to 31 s on 4 vCPUs (Intel Xeon), summing to 1.7 min.", "Our DFT code, r²SCAN single point with band energies (8 atoms, 192 k-points, bands at 17 k-points): 14 s on 4 vCPUs (Intel Xeon).", "Its runs, timed or not, include those on the perfect crystal, and any on an element, but not those behind its hull of competing phases."]}}